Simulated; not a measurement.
{"formula": "V2WMo", "space_group": "Fm-3m", "property": "relaxed structure and formation energy", "method": {"name": "r²SCAN", "program": "dft", "known_error": "On alloys and other crystals with few anions or none in our tests, it missed measured formation enthalpies by 0.05 eV per atom and volumes by 1.5% on average. Its competing phases and elements may have used one too. Put on one zero, their energies agreed within 0.13 meV per atom in nine of ten, but about one magnetic run in fifty ended in another state."}, "notes": ["A learned potential took the relaxation's first steps, and DFT finished it. No distortion of lower symmetry was looked for, except any that an order of spins or orbitals brings, so the crystal may be unstable against one.", "The values with spin–orbit coupling rest on a further run, with no atom moved. All the others leave it out.", "The hull is built from a list of measured and predicted phases of these elements, in the same method. Most of those were relaxed by a learned potential and then loosely by DFT, which in a few left the potential's cell as it was.", "In our tests the cohesive energies of 22 transition metals missed by 0.4 eV per atom on average, and a compound carries its elements' errors in proportion.", "The states at the Fermi level are averaged over about 0.1 eV.", "The formation energy is relative to bcc V, bcc W and bcc Mo.", "Our list of phases has no other structure of this formula, so none was compared.", "The relaxed crystal is itself among the listed phases, one from the Materials Project."], "values": {"formation_energy_eV_per_atom": -0.102, "energy_above_hull_meV_per_atom": 10, "cohesive_energy_eV_per_atom": 5.84, "band_gap_eV": 0.0, "states_at_fermi_level_per_eV_per_atom": 0.72, "unenhanced_sommerfeld_coefficient_mJ_per_K2_per_mol_of_atoms": 1.7, "density_g_per_cm3": 11.04, "volume_Å3_per_atom": 14.35, "magnetic_order": "none", "formation_energy_with_spin_orbit_eV_per_atom": -0.095, "band_gap_with_spin_orbit_eV": 0.0, "states_at_fermi_level_with_spin_orbit_per_eV_per_atom": 0.72, "dimensions_of_bonding": 3, "is_polar": false, "nearest_neighbours_Å": {"V–Mo": 2.65, "V–W": 2.65}, "neighbours": {"V": "4 W at 2.65 Å, 4 Mo at 2.65 Å and 6 V at 3.06 Å", "W": "8 V at 2.65 Å and 6 Mo at 3.06 Å", "Mo": "8 V at 2.65 Å and 6 W at 3.06 Å"}, "lowest_mixture_of_other_formulas": [{"formula": "V3Mo2", "space_group": "R-3m", "share_of_atoms": 0.625, "formation_energy_eV_per_atom": -0.121, "structure_is_by_analogy": true}, {"formula": "VW2", "space_group": "I4/mmm", "share_of_atoms": 0.375, "formation_energy_eV_per_atom": -0.096, "structure_is_from": "OQMD"}], "energy_above_that_mixture_meV_per_atom": 10}, "structure": {"cell": {"a": 6.123}, "sites": [["V", "8c", 0.25, 0.25, 0.25], ["W", "4a", 0, 0, 0], ["Mo", "4b", 0.5, 0.5, 0.5]], "relaxed_in": "r²SCAN", "before_relaxation": {"source": "a calculated one from the Materials Project", "space_group": "Fm-3m", "cell": {"a": 6.131}, "sites": [["V", "8c", 0.25, 0.25, 0.25], ["W", "4a", 0, 0, 0], ["Mo", "4b", 0.5, 0.5, 0.5]]}}, "notes_on_the_results": {"notes": ["No lower state came from starting with parallel or opposed spins."]}, "run_times": {"relaxation_and_ground_state": ["The learned potential PET-OMat, first guess at the structure, which DFT may not use (4 atoms): 8 s on 4 vCPUs (AMD EPYC).", "r²SCAN single point, 10 runs: from 2 s (4 atoms, 8×8×8 k-mesh, light settings) to 17 s (4 atoms, 8×8×8 k-mesh, spin-polarised, light settings) on 4 vCPUs, summing to 90 s.", "r²SCAN relaxation, 2 runs (4 atoms, 4 steps): 5 s (9×9×9 k-mesh) and 9 s (15×15×15 k-mesh) on 4 vCPUs (Intel Xeon 6975P-C).", "r²SCAN single point with band energies (4 atoms, 9×9×9 k-mesh, bands at 132 k-points): 6 s on 4 vCPUs (Intel Xeon 6975P-C).", "r²SCAN single point with density of states (4 atoms, 13×13×13 k-mesh): 6 s on 4 vCPUs (Intel Xeon 6975P-C).", "r²SCAN+SOC single point with density of states (4 atoms, 13×13×13 k-mesh): 8 s on 4 vCPUs (AMD EPYC 9R45).", "Together these used 8.8 vCPU-minutes."]}}